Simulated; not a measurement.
{"formula": "HfZr3O8", "space_group": "P-1", "property": "band gap under pressure", "method": {"name": "r²SCAN, from cells of slightly less and more volume with the shape and atoms relaxed, at 0 K", "program": "dft", "known_error": "In our tests of r²SCAN on nine mostly stiff crystals without moments, the gap's dE/d ln V was on average 1.0 eV from the measured one and its dE/dP 7 meV per GPa, though a soft crystal's error per GPa can be many times that."}, "notes": ["The slopes leave out spin–orbit coupling, which can change them.", "The remaining notes are on the crystal's structure and ground state.", "The gap in r²SCAN is typically 20 to 30% too narrow, by our tests."], "caution": "Some of these results are doubtful; see the notes after them.", "structure": {"cell": {"a": 5.144, "b": 5.322, "c": 10.43, "alpha": 89.94, "beta": 89.92, "gamma": 80.59}, "sites": [["Hf", "2i", 0.2236, 0.2091, 0.2291], ["Zr", "2i", 0.2233, 0.2091, 0.7292], ["Zr", "2i", 0.2245, 0.7098, 0.021], ["Zr", "2i", 0.224, 0.7095, 0.5214], ["O", "2i", 0.0488, 0.9766, 0.8782], ["O", "2i", 0.0497, 0.4786, 0.8709], ["O", "2i", 0.052, 0.9795, 0.3781], ["O", "2i", 0.0527, 0.4774, 0.3706], ["O", "2i", 0.4295, 0.3435, 0.583], ["O", "2i", 0.4305, 0.3447, 0.0842], ["O", "2i", 0.4308, 0.8467, 0.1667], ["O", "2i", 0.4322, 0.8427, 0.6669]], "relaxed_in": "r²SCAN", "starting_structure": "an ordered model of a disordered alloy, made by putting other elements into a structure from the Materials Project or the Crystallography Open Database and relaxing it with the learned potential PET-OMat"}, "values": {"gap_slope_with_pressure_meV_per_GPa": null, "gap_slope_with_log_volume_eV": null, "least_direct_gap_slope_with_log_volume_eV": null, "hydrostatic_bulk_modulus_GPa": 180}, "ground_state": {"method": "r²SCAN", "program": "dft", "energy_above_hull_meV_per_atom": 0, "band_gap_eV": 4.23, "band_gap_with_spin_orbit_eV": 4.23, "magnetic_order": "none"}, "notes_on_the_results": {"notes": ["With 2% less and more volume (steps of 0.02 in ln V), and the shape and atoms relaxed, the pressure changes by +3.33 and −3.89 GPa, which is a bulk modulus of 180 GPa. Each 1% of volume changes a by 0.42%, b by 0.57% and c by 0.05%, and the angles too.", "The r²SCAN gap changes by +61 meV when squeezed and by +13 meV when stretched. Those make no single slope. The squeezed side alone gives a dE/d ln V of −3.06 eV and the stretched side 0.63, and neither counts as a result.", "The least direct gap changes by +60 meV when squeezed and by +8 meV when stretched. Those make no single slope. The squeezed side alone gives a dE/d ln V of −2.99 eV and the stretched side 0.39, and neither counts as a result."]}, "run_times": {"this_property": ["r²SCAN relaxation in a fixed cell, 11 runs (24 atoms, 147 k-points): from 31 s (4 steps) to 94 s (6 steps) on 16 vCPUs, summing to 9.9 min.", "r²SCAN single point with band energies, 3 runs (24 atoms, 40 k-points, bands at 60 k-points): 10 to 14 s each on 16 vCPUs (AMD EPYC), summing to 34 s.", "Together these used 2.8 vCPU-hours."]}}